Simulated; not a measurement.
{"kind": "a ferroelectric domain wall in a random alloy", "material": "Ga₀.₅₀₀Sc₀.₅₀₀N", "phase": "wurtzite (P6₃mc), whose non-polar parent has flat hexagonal layers. That phase is assumed, and needn't be the stable one, nor switch in practice", "condition": "on its own relaxed lattice", "wall": "180° wall on (21-30), an IDB* with a kink every 2½ cells, whose step moves those kinks", "method": "Plane-wave PAW DFT at 0 K, with no applied field and no zero-point energy, in the DFT code, whose builds are named with the runs below. The main method is r²SCAN+rVV10, on whose forces the structures were relaxed. The periodic cell has 216 sites and two walls, and is 30 Å long. It holds one random arrangement (number 1), with the guests spread evenly over the planes, and its lattice is the single domain's, relaxed in the host's shape. The wall's energy is the mean of four walls, from two cells in which the domains have changed places, so that the alloy's local preference for either domain cancels. One wall was then put at four places, 1.1 Å apart, which climbing elastic bands join. The learned potential PET-MAD proposed starts and steps. It relaxed 6 shaken copies of each single domain, 11 of each place of the wall and several starting paths for each band, and DFT tried the lowest. A copy of a single domain in which a row had reversed wasn't counted, though in a rich alloy one can be lower. The values in r²SCAN, PBEsol, LDA and HSE06 are single points on the main method's structures, stretched as each one's lattice of the pure host is, which tend to agree better than separate relaxations would. In a rich alloy the pure host's stretch leaves the other methods under stress. The DFT code's energies are on a shifted 2×2×1 k-mesh, at a cutoff of 540 eV (510 in HSE06). Its search for lower electronic states was on for each of those points, which were closed shells, without spin. Each step reverses only two columns, so its barrier goes by the few cations in those, and no mean is given.", "numerical_checks": "One arrangement in a small cell is only a sample. Along one series of AlScN the wall's energy strayed from a smooth trend by up to about 20%. Barriers hold only for the cell that is named, since in AlN eight lone defects' effects on one changed by 100% of their mean size, on average, in a cell of twice the area.", "series": ["The 180° wall on (21-30), an IDB* with a kink every 2½ cells, whose step moves those kinks, in GaN alloyed with Sc, in arrangement 1, changing the share of its Ga that is replaced", "The 180° wall on (21-30), an IDB* with a kink every 2½ cells, whose step moves those kinks, in GaN with about 50% of its Ga replaced, in arrangement 1, changing the guests"], "lab_check": "No measured barrier or binding energy was found, nor any directly measured wall energy, so those are unchecked. The main method met five of six marks on walls' structure and gap, which were set beforehand. At GaN's (10-10) wall one domain's Ga layers lie 7.5 pm along c from the other's N layers, against a measured 8 ± 1 (7% less), and the wall expands by 4.7 pm, against 0 ± 4, which is the miss (1.7% of the planes' spacing; Labat et al., doi:10.1021/acsnano.5b03857). That plane is lower than (11-20), as is seen. The gap there is unchanged within 0.4%, where luminescence suggests a fall of 0.55% (arXiv:1607.04036). That met its mark only barely, so small changes of a gap shouldn't be trusted. In GaN with 31% Sc, the steps between facing columns are 2% larger for the metals, and 15% smaller for N, than those imaged in a film that its authors modelled at that share (arXiv:2312.08645).", "wall_energy_mJ_per_m2": {"r²SCAN+rVV10": 201, "r²SCAN": 193, "PBEsol": 185, "LDA": 198, "HSE06": 188}, "agreement": "The methods agree on the sign of the wall's energy, and span 8% of the largest value.", "frame": "The wall lies in the xy plane, with the domain A above it and B below, and a step moves it upwards, so that B grows. From the non-polar parent, A's cations are shifted against its anions towards +x, and B's towards −x, and at a 90° wall both towards +z as well. A row is a line of atoms along x.", "steps": [{"band": 1, "cations_in_the_rows_that_reverse": {"Ga": 2, "Sc": 2}, "barrier_upwards_and_downwards_eV": {"r²SCAN+rVV10": [0.468, 0.255], "r²SCAN": [0.475, 0.262], "PBEsol": [0.443, 0.251], "LDA": [0.454, 0.259], "HSE06": [0.481, 0.273]}}, {"band": 2, "cations_in_the_rows_that_reverse": {"Ga": 2, "Sc": 2}, "barrier_upwards_and_downwards_eV": {"r²SCAN+rVV10": [0.109, 0.476], "r²SCAN": [0.112, 0.477], "PBEsol": [0.099, 0.436], "LDA": [0.104, 0.451], "HSE06": [0.12, 0.477]}}, {"band": 3, "cations_in_the_rows_that_reverse": {"Ga": 2, "Sc": 2}, "barrier_upwards_and_downwards_eV": {"r²SCAN+rVV10": [0.553, 0.524], "r²SCAN": [0.558, 0.526], "PBEsol": [0.499, 0.462], "LDA": [0.525, 0.49], "HSE06": [0.556, 0.524]}}], "in_r²SCAN+rVV10": {"lattice_Å": {"a": 3.388, "c": 5.078}, "shift_between_the_domains_as_a_share_of_the_pure_host's": 0.781, "wall's_area_in_the_cell_Å2": 91.0, "pure_host's_wall_energy_mJ_per_m2": 390, "bonds_and_charges": {"about": "An ion's neighbours are the counter-ions within 1.27 times the mean of its three shortest bonds.", "in_a_single_domain": {"Ga": {"ions_by_number_of_neighbours": {"4": 54}, "shortest_mean_longest_bond_Å": [1.916, 1.973, 2.078], "least_and_most_Bader_charge": [1.59, 1.65]}, "N": {"least_and_most_Bader_charge": [-1.83, -1.66]}, "Sc": {"ions_by_number_of_neighbours": {"4": 52, "5": 2}, "shortest_mean_longest_bond_Å": [2.018, 2.09, 2.636], "least_and_most_Bader_charge": [1.88, 1.92]}}, "within_2.9_Å_of_the_walls": {"Ga": {"ions_by_number_of_neighbours": {"4": 24}, "shortest_mean_longest_bond_Å": [1.902, 1.977, 2.148], "least_and_most_Bader_charge": [1.59, 1.65]}, "N": {"least_and_most_Bader_charge": [-1.84, -1.66]}, "Sc": {"ions_by_number_of_neighbours": {"4": 22, "5": 2}, "shortest_mean_longest_bond_Å": [2.025, 2.095, 2.598], "least_and_most_Bader_charge": [1.87, 1.91]}}}}, "gap_on_the_k-mesh,_which_misses_Γ,_in_a_single_domain_and_with_the_walls_eV": {"r²SCAN+rVV10": [3.53, 3.42], "HSE06": [4.33, 4.19]}, "structure_in_r²SCAN+rVV10": {"about": "The atoms within 2.9 Å of the plane where the domains were joined, in Å.", "cell": [[10.157, 0.0, 0.0], [0.0, 8.963, 0.0], [0.01, 3.187, 30.045]], "atoms": ["Ga 2.085 4.439 -2.601", "N 0.054 4.394 -2.501", "Sc 7.408 4.500 -2.607", "N 5.356 4.609 -2.689", "Ga -0.491 8.346 -1.824", "N 2.860 8.340 -1.860", "Sc 4.901 8.306 -1.856", "N 7.618 8.328 -1.849", "Sc 2.272 1.296 -1.595", "N 0.108 1.236 -1.541", "Ga 7.177 1.320 -1.567", "N 5.160 1.370 -1.587", "Ga -0.393 5.161 -0.755", "N 2.716 5.043 -0.883", "Sc 4.825 5.115 -0.731", "N 7.719 5.179 -0.660", "Sc 2.247 7.008 -0.455", "N 0.079 7.039 -0.461", "Ga 7.199 7.014 -0.355", "N 5.149 7.070 -0.211", "Ga 0.235 1.885 0.295", "N 2.324 1.868 0.365", "Sc 5.163 1.957 0.410", "N 7.292 2.032 0.280", "Sc 2.554 3.833 0.815", "N -0.211 3.770 0.660", "Ga 7.871 3.822 0.738", "N 4.675 3.878 0.940", "Ga 0.217 7.702 1.407", "N 2.202 7.611 1.512", "Ga 5.326 7.626 1.640", "N 7.311 7.601 1.475", "Sc 2.732 0.587 1.903", "N -0.274 0.628 1.697", "Sc 7.765 0.614 1.770", "N 4.887 0.551 1.960", "Sc 0.059 4.461 2.648", "N 2.115 4.382 2.788", "Ga 5.363 4.485 2.616", "N 7.378 4.523 2.506", "N -0.320 6.501 2.818", "Ga 7.887 6.415 2.860"]}, "run_times": ["r²SCAN+rVV10 relaxation of the unit cell, with starts or steps proposed by the learned potential PET-MAD, and its Berry phases (4 atoms): 25 s on 8 vCPUs (AMD EPYC).", "r²SCAN+rVV10 relaxations and elastic bands of a clean wall in the DFT code, with starts or steps proposed by the learned potential PET-MAD (108 atoms): 1,706 s on 8 vCPUs (AMD EPYC).", "r²SCAN+rVV10 single points, with a search for lower electronic states (108 atoms): 219 s on 8 vCPUs (AMD EPYC).", "r²SCAN+rVV10 relaxations of the alloy's two single domains, in the DFT code, with starts or steps proposed by the learned potential PET-MAD (216 atoms): 434 s on 16 vCPUs (AMD EPYC).", "r²SCAN+rVV10 relaxations of the alloy with the wall at one place, in the DFT code, with starts or steps proposed by the learned potential PET-MAD, 5 runs (216 atoms): 260 to 614 s each on 16 vCPUs (AMD EPYC 9755, Intel Xeon, Intel Xeon 6975P-C).", "r²SCAN+rVV10 elastic bands of one step of the wall, in the DFT code, with starts or steps proposed by the learned potential PET-MAD, 3 runs (216 atoms): 1,979 to 6,512 s each on 16 vCPUs (AMD EPYC, Intel Xeon).", "r²SCAN+rVV10 single points, with a search for lower electronic states (216 atoms): 5,783 s on 16 vCPUs (Intel Xeon).", "r²SCAN relaxation of the unit cell, with starts or steps proposed by the learned potential PET-MAD, and its Berry phases (4 atoms): 25 s on 8 vCPUs (AMD EPYC).", "r²SCAN single points, with a search for lower electronic states (216 atoms): 2,308 s on 16 vCPUs (AMD EPYC).", "PBEsol relaxation of the unit cell, with starts or steps proposed by the learned potential PET-MAD, and its Berry phases (4 atoms): 22 s on 8 vCPUs (AMD EPYC).", "PBEsol single points, with a search for lower electronic states (216 atoms): 637 s on 16 vCPUs (AMD EPYC).", "LDA relaxation of the unit cell, with starts or steps proposed by the learned potential PET-MAD, and its Berry phases (4 atoms): 28 s on 8 vCPUs (AMD EPYC).", "LDA single points, with a search for lower electronic states (216 atoms): 541 s on 16 vCPUs (AMD EPYC).", "HSE06 relaxation of the unit cell, with starts or steps proposed by the learned potential PET-MAD (4 atoms): 28 s on 8 vCPUs (AMD EPYC).", "HSE06 single points, with a search for lower electronic states (216 atoms): 15,327 s on 32 vCPUs (AMD EPYC 9755)."]}